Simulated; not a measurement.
{"formula": "CuAgAl", "space_group": "I4mm", "property": "plasma frequency and Fermi velocity", "method": {"name": "r²SCAN", "program": "The DFT code and BoltzTraP2 26.3.1", "known_error": "In our tests on 28 metals, its plasma frequencies missed the measured ones by 13% in the median and were mostly too high, most of all in the magnets Fe and FeSn, at 1.7 and 2.6 times the measured."}, "notes": ["BoltzTraP2 interpolated the bands from 674 irreducible k-points. The sums over the Fermi surface are at 300 K, without spin–orbit coupling. The plasma frequency is Drude's, unscreened. All electrons are taken to have one mean free path λ, which isn't calculated. Correlations that make electrons heavier are left out."], "values": {"plasma_frequency_eV": 7.52, "rms_fermi_velocity_1e5_m_per_s": 12.5, "resistivity_times_mean_free_path_1e-16_ohm_m2": 11.1, "lowest_plasma_frequency_eV": 5.91, "highest_plasma_frequency_eV": 8.21, "resistivity_times_mean_free_path_along_best_axis_1e-16_ohm_m2": 9.53, "resistivity_times_mean_free_path_along_worst_axis_1e-16_ohm_m2": 16.6}, "structure": {"cell": {"a": 3.125, "c": 8.796}, "sites": [["Cu", "2a", 0, 0, 0], ["Ag", "2a", 0, 0, 0.3219], ["Al", "2a", 0, 0, 0.6417]], "relaxed_in": "r²SCAN", "starting_structure": "a calculated one from the Alexandria database"}, "ground_state": {"method": "r²SCAN", "program": "dft", "energy_above_hull_meV_per_atom": 74, "magnetic_order": "none"}, "notes_on_the_results": {"notes": ["The plasma frequency is 8.21 eV in the ab plane and 5.91 along c, with a root mean square of 7.52. On their own k-mesh, these sums have 0.20 states per eV and atom at the Fermi level.", "The resistivity times λ is 9.53 × 10⁻¹⁶ Ω m² in the ab plane and 16.6 along c, with a harmonic mean of 11.1.", "The remaining notes are on the crystal's structure and ground state.", "The crystal's relaxation began in space group Imm2 with 3 atoms in the primitive cell, and ended within 0.03 Å of the higher symmetry of space group I4mm."]}, "run_times": {"this_property": ["r²SCAN single point with band energies, 3 runs (3 atoms, 972 k-points): from 12 s (bands at 320 k-points) to 16 s (bands at 674 k-points) on 4 vCPUs, summing to 42 s.", "BoltzTraP2, band interpolation and Boltzmann transport, 2 runs (3 atoms, 2 bands): 9 s (278 irreducible k-points) and 10 s (674 irreducible k-points) on 4 vCPUs (AMD EPYC).", "Together these used 4.1 vCPU-minutes."]}}